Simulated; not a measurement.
{"formula": "Ni3Al", "space_group": "Pm-3m", "property": "relaxed structure and ground state", "method": {"name": "revPBE+D3", "program": "dft", "in_general": "The crystal is relaxed with density functional theory in a plane-wave PAW code, using revPBE+D3, with spin. That is revPBE, a GGA functional, with the D3(BJ) correction for dispersion forces. DFT starts from a learned potential's guess (PET-MAD or PET-OMat) where that lies near the starting structure, and from the starting structure too where the guess goes far. A few collinear magnetic orders are tried wherever a moment survives, and the relaxation keeps the starting symmetry unless such an order lowers it. All this is at 0 K, for perfectly ordered crystals, without zero-point energy, spin–orbit coupling or a Hubbard U."}, "caution": "Some of these results are doubtful; see the notes after them.", "structure": {"cell": {"a": 3.506}, "sites": [["Ni", "3c", 0, 0.5, 0.5], ["Al", "1a", 0, 0, 0]], "relaxed_in": "revPBE+D3", "starting_structure": "a calculated one from the Materials Project", "before_relaxation": {"space_group": "Pm-3m", "cell": {"a": 3.523}, "sites": [["Ni", "3c", 0, 0.5, 0.5], ["Al", "1a", 0, 0, 0]]}}, "values": {"volume_Å3_per_atom": 10.77, "density_g_per_cm3": 7.82, "formation_energy_eV_per_atom": -0.468, "band_gap_eV": 0.0, "magnetic_order": "ferromagnetic", "net_spin_moment_μB_per_formula_unit": 0.73, "largest_atomic_spin_moment_μB": 0.27}, "notes_on_the_results": {"notes": ["Relaxed Ni₃Al: space group Pm-3m, 4 atoms in the primitive cell, 10.77 Å³ per atom, 7.82 g/cm³", "Neighbours: Ni has 8 Ni at 2.48 Å and 4 Al at 2.48 Å [cuboctahedron]. Al has 12 Ni at 2.48 Å [cuboctahedron]. The shortest Al–Al distance is 3.51 Å.", "Formation energy: −0.468 eV per atom, from ferromagnetic fcc Ni (space group Fm-3m) and fcc Al (space group Fm-3m).", "Magnetism: ferromagnetic, with a net moment of 0.73 μB per formula unit (μ₀M = 0.198 T). The moments within atomic spheres, whose radii are about 0.4 of each atom's shortest bond and so grow with it, are Ni 0.27 μB. DFT often gives a metal weak moments that the real one lacks, so these may not be real.", "This is the lowest state found from seven collinear starts. On the structure relaxed from parallel spins, rougher runs with fewer k-points give the states these energies in meV per Ni: parallel, 0; no moments, +7.0. With each relaxed and with the full k-points, the best other state lies 6.5 meV per Ni higher.", "Band gap (revPBE+D3): none, so it is a metal. The density of states at the Fermi level, averaged over about 0.1 eV, is 0.78 per eV per atom. Its spin polarisation is 59%, in favour of the minority spin."]}, "run_times": {"this_calculation": ["revPBE+D3 single point, 9 runs: from 1 s (4 atoms, 256 k-points, spin-polarised) to 21 s (8 atoms, 432 k-points, spin-polarised, light settings) on 4 vCPUs, summing to 67 s.", "revPBE+D3 relaxation, 3 runs (4 atoms): from 7 s (864 k-points, spin-polarised, 5 steps) to 34 s (5,324 k-points, spin-polarised, 2 steps) on 4 vCPUs, summing to 50 s.", "revPBE+D3 single point with band energies (4 atoms, 5,324 k-points, bands at 176 k-points, spin-polarised): 11 s on 4 vCPUs (AMD EPYC).", "s-dftd3, D3 dispersion energies at several volumes (4 atoms): 1 s on 4 vCPUs (AMD EPYC).", "Together these used 8.6 vCPU-minutes."]}}